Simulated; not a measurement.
{"formula": "SnO2", "space_group": "P4_2/mnm", "property": "point defect", "of": {"defect": "interstitial O"}, "method": {"name": "DD-RSH-CAM supercell at one k-point, with the atoms held where r²SCAN left them after a search in PBEsol, and corrected for its size", "program": "VASP 6.6.1, with our DFT code for the band gap and the permittivities, and pydefect 0.10.1 for the correction", "known_error": "This sort of defect wasn't checked systematically, but donors' levels deeper than 0.1 eV were 0.4 eV from measured ones on average, and anion vacancies' 0.2 eV."}, "notes": ["Charges from +2 to −2 were calculated, in a supercell of 72 atoms whose images lie 9.5 Å apart. There, at one mean-value k-point, away from Γ, VASP relaxed 20 defect structures with PBEsol, and then, with r²SCAN, the best at each charge that the defect held. A relaxation stops, often at its first step in the second functional, once it is predicted to gain under 4 meV more in the first or 8 meV in the second, and that gain is counted. One that runs out of steps may have up to 50 meV left. The size correction (after Kumagai and Oba) uses a static permittivity of 9.6 to 11.9 by axis.", "Each charge's spin was chosen in PBEsol, at a k-point that splits degenerate levels, so a higher one may be the true one. Only the nearest neighbours are listed, so longer bonds may be left out.", "The remaining notes are on the crystal's structure and ground state.", "The gap of an oxide of Zn, Cd, In or tetravalent Sn in r²SCAN is often half the real one."], "caution": "Some of these results are doubtful; see the notes after them.", "structure": {"cell": {"a": 4.76, "c": 3.201}, "sites": [["Sn", "2a", 0, 0, 0], ["O", "4f", 0.3059, 0.3059, 0]], "relaxed_in": "r²SCAN", "starting_structure": "a calculated one from the Materials Project"}, "values": {"host_band_gap_eV": 4.14, "stable_charges": [2, 1, 0], "transition_levels": [{"charges": "+2/+1", "above_valence_band_eV": 1.42, "below_conduction_band_eV": 2.71}, {"charges": "+1/0", "above_valence_band_eV": 1.48, "below_conduction_band_eV": 2.65}]}, "ground_state": {"method": "r²SCAN", "program": "our DFT code", "energy_above_hull_meV_per_atom": 0, "magnetic_order": "none"}, "notes_on_the_results": {"notes": ["VASP then ran DD-RSH-CAM on five of the defect's structures and on the perfect cell, with the atoms held. Those are the states that were stable in r²SCAN or might become so, and the hybrid hasn't tested any other charge. The valence-band top is the perfect cell's highest level, moved by r²SCAN's step from its k-point to the true top, and the gap of 4.1 eV is DD-RSH-CAM's by our DFT code. These values leave out spin–orbit coupling, which hardly changes the ground state's gap. DD-RSH-CAM's share of exact exchange falls from 100% at short range to 24% at long range, which is the inverse of the crystal's electronic permittivity, and is half way between at 0.3 Å.", "As the Fermi level rises through the gap, the defect's charge goes from +2 to +1, then 0. (+2/+1) lies 1.42 eV above the valence-band top and 2.71 eV below the conduction-band bottom. (+1/0) lies 1.48 eV above the valence-band top and 2.65 eV below the conduction-band bottom. No negative state was found to be stable in the gap (though the crossing (0/−1) lies only 0.48 eV inside the conduction band).", "Counting from the valence-band top, the study from r²SCAN's energies, in HSE06's gap of 2.8 eV, has (+2/+1) at 0.22 eV; (+1/0) at 0.78 eV. That puts (+2/+1) 2.62 eV and (+1/0) 2.06 eV below HSE06's conduction-band bottom.", "At a charge of 0, it has 1 O at 1.53 Å, and one O atom has moved 0.8 Å away from it. At a charge of +1, with one unpaired electron and 56% of the atoms' spin on one O, it has 1 O at 1.43 Å, and one O atom has moved 0.8 Å away from it. At a charge of +2, it has 2 O at 1.51 Å.", "At a charge of +1, DD-RSH-CAM leaves a force of 2.9 eV/Å, net of any in the perfect cell, on an atom, so that state might gain up to some tenths of an eV by relaxing.", "The charge +1 is stable by only 0.03 eV, which is within this method's error, so it may not be stable at all. In the study in r²SCAN, the last hole at a charge of +2 is bound hardly more deeply, if at all, than one that traps itself in the perfect crystal, which gains 0.19 eV with its self-interaction avoided. So it may belong or pass to the host, and that charge may not be stable. In our tests on nine oxides of Zn, Cd or main-group metals, DD-RSH-CAM's gap was always wider than the measured one, by 0.7 eV on average. So this gap may be too wide, and levels may lie nearer one edge or both than is given.", "The remaining notes are on the crystal's structure and ground state.", "The crystal's relaxation began in space group Pnnm with 6 atoms in the primitive cell, and ended within 0.03 Å of the higher symmetry of space group P4_2/mnm."]}, "run_times": {"this_property": ["Our DFT code, r²SCAN DFPT permittivity and Born charges with their ground state (6 atoms, 192 k-points, further k-points of its own for the field's response): 25 s on 4 vCPUs (AMD EPYC).", "Our DFT code, RPA@r²SCAN dielectric matrix at one q-point with its ground state (6 atoms, 8 k-points, 651 empty bands, 150 eV screening cutoff): 7 s on 4 vCPUs (AMD EPYC).", "Our DFT code, DD-RSH-CAM single point (6 atoms, 175 k-points): 11 s on 16 vCPUs (AMD EPYC).", "Our DFT code, r²SCAN single point (6 atoms, 175 k-points): 5 s on 4 vCPUs (AMD EPYC).", "Our DFT code, HSE06 single point (6 atoms, 175 k-points): 10 s on 16 vCPUs (AMD EPYC).", "Our DFT code, r²SCAN single point with band energies (6 atoms, 250 k-points, bands at 4 k-points): 5 s on 4 vCPUs (AMD EPYC).", "Our DFT code, r²SCAN DFPT Γ-point phonons, permittivity and Born charges with their ground state (6 atoms, 192 k-points, further k-points of its own for the field's response): 42 s on 4 vCPUs (AMD EPYC).", "pydefect, finite-size charge corrections, 22 runs: 2 to 3 s each on 4 vCPUs, summing to 49 s.", "Its runs, timed or not, include those on the perfect crystal, and the semilocal search for the defect's structures."]}}